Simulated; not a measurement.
{"formula": "FrCl", "space_group": "Pm-3m", "property": "band gap under pressure", "method": {"name": "r²SCAN+rVV10, from cells of slightly less and more volume with the shape and atoms relaxed, at 0 K", "program": "dft", "known_error": "In our tests of r²SCAN on nine mostly stiff crystals without moments, the gap's dE/d ln V was on average 1.0 eV from the measured one and its dE/dP 7 meV per GPa, though a soft crystal's error per GPa can be many times that."}, "notes": ["The slopes leave out spin–orbit coupling, which can change them.", "The remaining notes are on the crystal's structure and ground state.", "Nearly all the compounds of Fr from which the hull is built are copies of like elements' compounds, so a missing competing phase is likelier than usual.", "The gap of a halide in r²SCAN+rVV10 is typically 25 to 35% too narrow, by our tests.", "With spin–orbit coupling a gap in r²SCAN+rVV10 is usually too narrow, so it needn't be nearer the real one than the gap without."], "values": {"gap_slope_with_pressure_meV_per_GPa": 210, "gap_slope_with_log_volume_eV": -4.38, "least_direct_gap_slope_with_log_volume_eV": -4.38, "hydrostatic_bulk_modulus_GPa": 20.8}, "structure": {"cell": {"a": 4.172}, "sites": [["Fr", "1a", 0, 0, 0], ["Cl", "1b", 0.5, 0.5, 0.5]], "relaxed_in": "r²SCAN+rVV10", "starting_structure": "a guess, made by putting other elements into another crystal's structure, with its cell estimated from like compounds, by learned potentials and a fit to DFT's volumes"}, "ground_state": {"method": "r²SCAN+rVV10", "program": "dft", "energy_above_hull_meV_per_atom": 0, "band_gap_eV": 5.36, "band_gap_with_spin_orbit_eV": 5.2, "magnetic_order": "none"}, "notes_on_the_results": {"notes": ["With 2% less and more volume (steps of 0.02 in ln V), and the shape and atoms relaxed, the pressure changes by +0.44 and −0.39 GPa, which is a bulk modulus of 20.8 GPa.", "The r²SCAN+rVV10 gap changes by +89 meV when squeezed and by −86 meV when stretched, so dE/d ln V is −4.38 eV and dE/dP is 210.2 meV per GPa.", "The gap stays direct, so the least direct gap has nearly the same slope."]}, "run_times": {"this_property": ["r²SCAN+rVV10 relaxation in a fixed cell, 3 runs (2 atoms, 500 k-points, 1 step): 9 to 10 s each on 4 vCPUs (Intel Xeon), summing to 29 s.", "r²SCAN+rVV10 single point with band energies, 3 runs (2 atoms, 128 k-points, bands at 19 k-points): 5 to 6 s each on 4 vCPUs (Intel Xeon), summing to 17 s.", "Together these used 3.1 vCPU-minutes."]}}